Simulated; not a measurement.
{"formula": "Ca2BiSb", "space_group": "R3m", "property": "optical response and colour of a metal", "method": {"name": "r²SCAN+rVV10", "program": "dft", "known_error": "In our tests on 21 metals, its reflectance near 633 nm missed the measured one by 4 percentage points in the median, but by 19 to 28 in copper, TiN and AuAl₂, and in an earlier test by 38 in VN."}, "notes": ["The spectrum is that of independent particles, without local fields or spin–orbit coupling. The free electrons' damping isn't calculated, but taken as 0.1 eV. The transitions between bands are smeared by 0.1 eV, and their lifetimes, which would smooth peaks and dips, are left out.", "A reflectance is a flat surface's at normal incidence, and the colour is that of its mirror reflection in daylight. They and ε are means over polarisations. The film is free-standing and has that mean ε, and the sunlight is AM1.5G. The sphere is far smaller than the wavelength, and a value for a range is a mean over photon energy."], "caution": "Some of these results are doubtful; see the notes after them.", "structure": {"cell": {"a": 4.905, "c": 19.277}, "sites": [["Ca", "3a", 0, 0, 0], ["Ca", "3a", 0, 0, 0.1811], ["Bi", "3a", 0, 0, 0.4274], ["Sb", "3a", 0, 0, 0.5858]], "relaxed_in": "r²SCAN+rVV10", "starting_structure": "a calculated one from the Alexandria database"}, "values": {"unscreened_plasma_energy_of_free_electrons_eV": null, "polarisation_of_plasmon_and_onset": "none, as they are those of the mean ε", "lowest_plasmon_eV": null, "interband_onset_eV": null, "reflectance_percent": {"450 nm": 39, "550 nm": 40, "633 nm": 40, "650 nm": 39}, "permittivity_at_633_nm": {"ε1": 16, "ε2": 11}, "interband_ε2": {"0.5 eV": 6.1, "0.75 eV": 3.0, "1 eV": 2.5, "1.25 eV": 2.7, "1.5 eV": 3.8, "2 eV": 12, "3 eV": 9.3, "5 eV": 7.0}, "colour_CIELAB": {"L*": 70, "a*": -1, "b*": 1, "C*": 1}, "sunlight_absorbed_by_an_opaque_piece_percent": 64, "daylight_through_a_10_nm_film_percent": 31, "width_of_hyperbolic_range_eV": 0.0, "absorption_of_a_small_sphere_in_water_um2_per_um3": {"400 to 700 nm": 9.1, "700 to 1350 nm": 1.3}, "mean_interband_ε2_from_800_to_2500_nm": 3.2}, "ground_state": {"method": "r²SCAN+rVV10", "program": "dft", "energy_above_hull_meV_per_atom": 82, "magnetic_order": "none"}, "notes_on_the_results": {"notes": ["In this method it is a semimetal, whose few free carriers depend on how the Fermi level is smeared. Their plasma energy comes out about 0.7 eV (0.5 across c and 0.9 along c), which is too rough to count as a value, and the plasmon gets none either.", "Up to 8 eV, the mean ε₂ of the transitions between bands has local peaks of 14 at 2.2 eV and 13 at 3.8 eV. It is already over 1 at 0.3 eV, the lowest energy that is looked at, so no onset is given.", "At 633 nm, by axis, ε is 13 + 5.2i across c and 22 + 24i along c. Depending on the polarisation, it reflects 34% across c and 52% along c, a contrast of 19 points by the unrounded values.", "The absorption of a small sphere of it in water has no strong, clear peak between 0.5 and 5 eV, but rises to 78 μm² per μm³ by 5 eV. The sphere's plasmon needs ε₁ near −3.5 and a small ε₂.", "From 2.47 eV to 4.60 eV, ε₁ is negative for one polarisation and positive for another. But to count as hyperbolic it has to be larger in size than ε₂ in both, and no such range is 0.05 eV wide. Within that stretch it comes nearest at 2.76 eV, where ε is 9.5 + 6.0i across c and −4.7 + 15i along c.", "The remaining notes are on the crystal's structure and ground state.", "The ground state's bands, in r²SCAN+rVV10, touch or overlap only slightly, and that functional can close a real gap.", "Spin–orbit coupling takes the ground state's density of states at the Fermi level from 0.09 to 0.12 per eV per atom."]}, "run_times": {"this_property": ["r²SCAN+rVV10 single point with independent-particle optics (4 atoms, 500 k-points, 72 bands, k·p interpolation between the k-points): 30 s on 4 vCPUs (AMD EPYC)."]}}